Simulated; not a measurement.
{"material": "amorphous SiO₂/largely crystalline HfO₂ with an oxide layer of 50% B and 50% Dy", "family": "dipole layers between amorphous silica and largely crystalline hafnia", "design": {"dopant": "B", "codopant": "Dy", "share": 50}, "added_cations_1e14_per_cm2": {"B": 3.63, "Dy": 3.63}, "method": "Learned potentials made this structure. NEP89 quenched the two films, and PET-MAD relaxed them, and then, with every mass set to 25 u, melted the middle of the stack at 5000 K, held it at 3200 K for 4.5 ps, cooled it to 1400 K in 9 ps and then to 100 K, and relaxed it. r²SCAN in our DFT code at 500 eV (PAW, Γ point, dipole correction) then relaxed it for up to 12 steps, towards 0.12 eV/Å. Atoms tagged 0 stayed where the potentials put them, and those tagged 2 moved as one body. The undoped stacks' and crystalline oxides' values were calculated beforehand in our DFT code, with the same PAW files. A threshold shift is the vacuum step of a blank, which is the same stack with a layer of HfO₂, less this stack's. The learned potential is poor for open 4f shells, so it melted Y in place of Dy, and only the DFT relaxation tells the two apart. There Dy is trivalent, with its 4f electrons held in the core, so their levels are left out of the gap.", "check_against_measurements": "This method missed its check: for six elements, differences between mean shifts were 0.32 V off, where 0.25 was allowed and predicting no change gives 0.44. That supports a large change's direction, and not its size. The other quantities are unchecked. No measured shift was compared for B. Measured with Dy alone, in other stacks: about −0.25 V from a 1 nm cap, of which an unknown share reached the interface (Van Elshocht et al., Journal of Vacuum Science and Technology B 27, 209, 2009).", "limits": "There is no silicon channel, gate metal or fixed charge, and the layer was put at the interface by hand. The potentials have no explicit long-range electrostatics. PET-MAD's energies favour large dipoles more than r²SCAN's do, so it probably exaggerates differences between layers. The slab's free faces can set its gap. The melt's height is fixed by an assumed volume for each oxide, which the added thickness mostly repeats.", "note": "This is one small glass. Its step scatters from glass to glass by 0.6 to 1.2 V, depending on the layer, so only the mean of many is a prediction. A state's shares are as our DFT code divides it among the atoms, and another division would give other shares.", "caution": "Some of these results are doubtful; see the notes after them.", "zero_of_the_shifts": "The blank only adds HfO₂ to HfO₂, which should shift nothing, yet its vacuum step lies 0.26 ± 0.05 V from that of the stack with no layer, for an unknown cause. So the zero of these shifts is unsure by about that much, and those from the blank were mostly more negative than the measured ones.", "threshold_shift_of_all_cells_V": {"mean": -0.361, "standard_error": 0.077, "cells": 128, "mean_from_the_stack_with_no_layer": -0.097}, "r2SCAN": {"vacuum_step_hafnia_less_silica_eV": -0.864, "slab_gap_eV": 4.436, "highest_filled_state_shares": {"O": 0.95, "Si": 0.0, "Hf": 0.05, "B": 0.0, "Dy": 0.0}, "lowest_empty_state_shares": {"O": 0.38, "Si": 0.0, "Hf": 0.61, "B": 0.0, "Dy": 0.0}, "threshold_shift_V": -0.551, "largest_force_left_eV_per_angstrom": 0.109, "dopants": {"B": {"effective_coordination_number": 2.74, "oxygen_bond_angstrom": 1.347, "share_of_its_oxygens_on_Si": 0.18, "share_of_its_oxygens_on_Hf": 0.73}, "Dy": {"effective_coordination_number": 4.37, "oxygen_bond_angstrom": 2.201, "share_of_its_oxygens_on_Si": 0.29, "share_of_its_oxygens_on_Hf": 0.59}}, "Si_O_Si_bridges": 44, "oxygens_on_one_Si": 8, "O_O_bonds": 0}, "structure_from_the_learned_potentials": {"cell_angstrom": [10.5, 10.5, 29.0], "elements": "O O O O O Si Si O Si Si Si O Si Si O O O Si O Si Si O O Si Si Si O O O O O Si O O O O O O O O Si O O O Si O O O O O O O O Si O O O Si Si O Si Si Si O Si O Si O O O O O Hf O O O Hf O Hf O O O O O O O Hf O O O Hf Hf O O O O Hf O O O O O O Hf Hf O Hf O Hf O O Hf O O Hf Hf O O Hf O Hf O Hf O Hf O Hf O O Hf O Hf O O Hf O O O O O O O Hf Hf O B O O O O B O O O O Dy B B O O Dy O Dy Dy", "tags": "10101100000011110010110100110001001100111010000101011100101101001011011021122222121211221221222121211111111222211122211221121112221212122121121111111111111111111111", "positions_angstrom": [[9.657, 7.597, 10.703], [6.463, 9.793, 5.3], [8.952, 5.554, 12.625], [7.145, 3.904, 5.681], [4.545, 6.274, 11.418], [9.293, 0.845, 9.023], [5.062, 9.721, 6.138], [4.737, 3.018, 6.224], [2.286, 0.317, 6.218], [1.471, 7.931, 7.487], [6.609, 5.971, 8.573], [3.157, 4.156, 7.954], [1.347, 5.301, 13.258], [9.83, 6.114, 11.345], [1.149, 8.18, 9.059], [2.803, 4.7, 12.795], [5.326, 6.929, 8.199], [5.747, 4.28, 6.416], [7.057, 8.334, 15.407], [3.699, 2.698, 7.414], [0.266, 8.75, 10.28], [4.45, 3.597, 10.969], [3.79, 0.089, 5.582], [3.61, 4.969, 11.396], [8.681, 3.822, 6.249], [6.807, 9.943, 8.567], [9.918, 10.144, 9.924], [2.981, 10.297, 13.181], [4.597, 8.189, 6.028], [6.177, 4.528, 7.967], [0.676, 4.201, 8.593], [3.902, 2.26, 10.154], [8.748, 3.639, 7.869], [8.982, 10.395, 5.361], [0.825, 6.148, 11.958], [6.801, 5.828, 10.164], [1.889, 9.407, 6.929], [8.011, 6.479, 7.853], [9.616, 2.26, 9.873], [7.67, 0.79, 8.977], [2.136, 4.099, 9.192], [4.516, 2.015, 8.633], [9.864, 6.342, 16.584], [9.978, 0.842, 7.577], [9.97, 1.032, 5.961], [5.452, 10.163, 7.677], [8.366, 7.775, 5.538], [2.318, 2.643, 9.912], [2.732, 6.909, 7.234], [1.287, 9.151, 11.44], [0.962, 0.732, 5.354], [0.575, 0.764, 12.832], [4.05, 0.947, 11.023], [1.434, 9.911, 12.885], [9.45, 2.54, 5.602], [2.49, 1.681, 7.091], [6.843, 7.598, 12.034], [7.912, 9.303, 5.879], [6.672, 9.15, 11.585], [6.537, 9.149, 9.93], [9.066, 6.73, 6.593], [6.168, 6.177, 11.653], [4.341, 6.862, 6.889], [4.889, 5.607, 5.984], [4.357, 0.379, 12.542], [9.337, 5.275, 5.911], [9.719, 3.785, 9.155], [7.847, 10.139, 12.047], [0.046, 7.358, 6.923], [2.526, 5.257, 10.215], [9.473, 4.922, 10.264], [7.828, 9.237, 7.513], [9.624, 9.385, 22.16], [5.817, 6.499, 16.236], [6.292, 5.079, 12.805], [0.237, 0.635, 21.88], [6.956, 7.635, 23.251], [5.804, 2.385, 23.69], [4.365, 2.383, 22.17], [2.996, 9.377, 23.633], [1.493, 5.593, 19.931], [0.552, 5.886, 23.696], [1.18, 0.582, 18.289], [5.805, 5.888, 23.69], [6.795, 5.23, 18.474], [9.359, 2.354, 19.98], [6.956, 4.136, 23.256], [2.995, 5.88, 23.644], [1.804, 8.941, 16.707], [0.238, 4.134, 21.884], [9.621, 2.386, 22.163], [4.951, 6.031, 18.102], [2.959, 0.634, 21.685], [5.485, 4.133, 21.874], [2.996, 2.376, 23.649], [6.58, 3.643, 15.885], [9.623, 5.886, 22.159], [4.105, 2.407, 19.983], [0.552, 2.383, 23.7], [9.291, 5.605, 19.966], [6.908, 2.283, 19.169], [3.917, 0.622, 17.83], [4.712, 8.578, 15.78], [0.656, 7.778, 15.556], [2.42, 7.336, 19.7], [6.274, 9.842, 19.91], [10.483, 9.516, 18.173], [5.486, 7.632, 21.865], [4.367, 5.881, 22.17], [2.962, 7.621, 21.684], [8.243, 2.389, 23.628], [0.022, 5.651, 18.406], [6.426, 0.738, 16.491], [3.2, 7.084, 17.859], [1.704, 7.631, 23.269], [1.703, 4.13, 23.276], [8.212, 4.135, 21.671], [8.881, 0.868, 14.796], [3.683, 9.128, 17.355], [8.212, 0.639, 21.671], [6.953, 0.636, 23.254], [1.235, 4.066, 17.97], [2.821, 0.861, 19.55], [8.243, 9.386, 23.621], [2.779, 4.051, 19.503], [1.548, 2.44, 19.794], [7.974, 0.496, 19.564], [2.96, 4.123, 21.692], [0.553, 9.383, 23.697], [4.369, 9.382, 22.162], [9.56, 9.705, 19.986], [1.705, 0.631, 23.272], [0.604, 7.66, 18.759], [0.24, 7.636, 21.875], [7.988, 4.005, 19.593], [5.805, 9.385, 23.683], [8.244, 5.889, 23.623], [2.986, 9.308, 19.532], [8.214, 7.633, 21.668], [0.809, 8.888, 13.972], [4.092, 5.897, 20.016], [5.483, 0.635, 21.868], [0.089, 2.368, 18.273], [7.829, 9.981, 16.239], [5.089, 1.53, 13.38], [9.772, 1.548, 15.417], [9.124, 4.004, 17.897], [8.501, 3.221, 13.136], [9.105, 0.726, 17.818], [9.718, 9.046, 16.375], [9.363, 4.288, 13.061], [5.396, 8.169, 18.449], [0.086, 2.224, 16.082], [4.097, 4.224, 17.906], [0.193, 4.096, 13.388], [7.779, 5.339, 16.453], [6.396, 9.0, 18.862], [5.842, 7.818, 15.757], [1.426, 6.168, 14.59], [7.571, 9.181, 18.142], [9.178, 1.221, 12.304], [5.282, 9.588, 12.266], [6.292, 3.239, 13.794], [5.469, 2.328, 17.53]]}, "structure_after_r2SCAN": {"cell_angstrom": [10.5, 10.5, 29.0], "elements": "O O O O O Si Si O Si Si Si O Si Si O O O Si O Si Si O O Si Si Si O O O O O Si O O O O O O O O Si O O O Si O O O O O O O O Si O O O Si Si O Si Si Si O Si O Si O O O O O Hf O O O Hf O Hf O O O O O O O Hf O O O Hf Hf O O O O Hf O O O O O O Hf Hf O Hf O Hf O O Hf O O Hf Hf O O Hf O Hf O Hf O Hf O Hf O O Hf O Hf O O Hf O O O O O O O Hf Hf O B O O O O B O O O O Dy B B O O Dy O Dy Dy", "tags": "10101100000011110010110100110001001100111010000101011100101101001011011021122222121211221221222121211111111222211122211221121112221212122121121111111111111111111111", "positions_angstrom": [[9.675, 7.643, 10.715], [6.463, 9.793, 5.3], [9.004, 5.604, 12.619], [7.145, 3.904, 5.681], [4.582, 6.292, 11.406], [9.284, 0.857, 9.014], [5.062, 9.721, 6.138], [4.737, 3.018, 6.224], [2.286, 0.317, 6.218], [1.471, 7.931, 7.487], [6.609, 5.971, 8.573], [3.157, 4.156, 7.954], [1.406, 5.32, 13.195], [9.86, 6.15, 11.322], [1.14, 8.174, 9.044], [2.84, 4.686, 12.736], [5.326, 6.929, 8.199], [5.747, 4.28, 6.416], [7.171, 8.481, 15.163], [3.699, 2.698, 7.414], [0.284, 8.779, 10.261], [4.491, 3.613, 10.925], [3.79, 0.089, 5.582], [3.655, 4.984, 11.355], [8.681, 3.822, 6.249], [6.807, 9.943, 8.567], [9.92, 10.166, 9.917], [3.015, 10.294, 13.168], [4.597, 8.189, 6.028], [6.177, 4.528, 7.967], [0.676, 4.201, 8.593], [3.911, 2.267, 10.153], [8.748, 3.639, 7.869], [8.982, 10.395, 5.361], [0.869, 6.156, 11.892], [6.824, 5.84, 10.156], [1.889, 9.407, 6.929], [8.011, 6.479, 7.853], [9.612, 2.274, 9.862], [7.665, 0.802, 8.96], [2.141, 4.11, 9.192], [4.516, 2.015, 8.633], [9.941, 6.427, 16.371], [9.978, 0.842, 7.577], [9.97, 1.032, 5.961], [5.452, 10.163, 7.677], [8.366, 7.775, 5.538], [2.325, 2.663, 9.925], [2.732, 6.909, 7.234], [1.371, 9.205, 11.342], [0.962, 0.732, 5.354], [0.659, 0.829, 12.704], [4.059, 0.952, 11.014], [1.481, 9.956, 12.791], [9.45, 2.54, 5.602], [2.49, 1.681, 7.091], [6.885, 7.619, 12.023], [7.912, 9.303, 5.879], [6.709, 9.173, 11.587], [6.554, 9.158, 9.932], [9.066, 6.73, 6.593], [6.202, 6.204, 11.644], [4.341, 6.862, 6.889], [4.889, 5.607, 5.984], [4.385, 0.39, 12.533], [9.337, 5.275, 5.911], [9.717, 3.802, 9.153], [7.884, 10.171, 12.029], [0.046, 7.358, 6.923], [2.57, 5.282, 10.178], [9.475, 4.951, 10.25], [7.828, 9.237, 7.513], [9.766, 9.491, 21.918], [5.971, 6.62, 16.011], [6.346, 5.107, 12.789], [0.378, 0.741, 21.638], [7.097, 7.741, 23.009], [5.946, 2.491, 23.448], [4.506, 2.489, 21.929], [3.138, 9.483, 23.391], [1.615, 5.71, 19.704], [0.693, 5.992, 23.454], [1.323, 0.712, 18.06], [5.946, 5.994, 23.448], [6.904, 5.322, 18.256], [9.492, 2.462, 19.75], [7.098, 4.242, 23.014], [3.136, 5.986, 23.402], [1.925, 9.081, 16.466], [0.379, 4.24, 21.642], [9.763, 2.492, 21.921], [5.065, 6.124, 17.844], [3.1, 0.74, 21.443], [5.626, 4.239, 21.632], [3.137, 2.482, 23.407], [6.67, 3.719, 15.742], [9.764, 5.992, 21.917], [4.248, 2.52, 19.723], [0.694, 2.489, 23.458], [9.409, 5.707, 19.727], [7.042, 2.373, 18.952], [4.048, 0.724, 17.606], [4.824, 8.664, 15.537], [0.744, 7.856, 15.418], [2.559, 7.441, 19.456], [6.383, 9.941, 19.701], [10.635, 9.637, 17.965], [5.627, 7.738, 21.623], [4.509, 5.987, 21.928], [3.103, 7.727, 21.442], [8.385, 2.495, 23.386], [0.142, 5.756, 18.188], [6.562, 0.862, 16.287], [3.321, 7.196, 17.605], [1.846, 7.737, 23.028], [1.844, 4.236, 23.034], [8.354, 4.241, 21.429], [9.046, 0.97, 14.621], [3.805, 9.241, 17.104], [8.353, 0.745, 21.429], [7.094, 0.742, 23.012], [1.36, 4.174, 17.751], [2.954, 0.973, 19.314], [8.385, 9.492, 23.379], [2.899, 4.163, 19.268], [1.681, 2.553, 19.58], [8.094, 0.598, 19.335], [3.101, 4.229, 21.45], [0.695, 9.489, 23.455], [4.51, 9.488, 21.92], [9.693, 9.805, 19.752], [1.846, 0.737, 23.03], [0.744, 7.753, 18.48], [0.382, 7.742, 21.634], [8.112, 4.1, 19.364], [5.946, 9.491, 23.442], [8.386, 5.995, 23.381], [3.067, 9.415, 19.278], [8.356, 7.739, 21.426], [0.771, 8.922, 13.806], [4.222, 6.012, 19.765], [5.624, 0.741, 21.627], [0.225, 2.476, 18.063], [7.954, 10.102, 16.012], [5.097, 1.554, 13.358], [9.965, 1.626, 15.23], [9.239, 4.099, 17.662], [8.556, 3.253, 13.008], [9.247, 0.833, 17.596], [9.818, 9.124, 16.214], [9.417, 4.32, 12.996], [5.505, 8.278, 18.216], [0.294, 2.296, 15.876], [4.207, 4.337, 17.665], [0.239, 4.128, 13.34], [7.888, 5.423, 16.244], [6.491, 9.119, 18.634], [5.973, 7.934, 15.517], [1.531, 6.224, 14.493], [7.659, 9.33, 17.913], [9.242, 1.256, 12.2], [5.32, 9.61, 12.262], [6.366, 3.228, 13.708], [5.555, 2.432, 17.363]]}, "notes_on_the_results": {"known_limit": "Where our DFT code holds a lanthanide's 4f shell in the core, it uses pslibrary's PAW files with an added f projector. That projector was set by agreement with VASP, so a repeat in VASP isn't wholly independent. "}, "run_times": ["melt and quench of 2 cells with the learned potential PET-MAD, 64 runs (164 atoms): 2,063 to 5,415 s each on 4 vCPUs (AMD EPYC, Intel Xeon).", "r²SCAN relaxation in our DFT code, 128 runs (164 atoms): 121 to 945 s each on 16 vCPUs (AMD EPYC, Intel Xeon).", "HSE06 single point in our DFT code, 4 runs (164 atoms): 488 to 1,310 s each on 16 vCPUs (AMD EPYC, Intel Xeon)."]}